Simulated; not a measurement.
{"formula": "Mo3CoB3", "space_group": "Cmcm", "property": "core-level shift in X-ray photoemission", "of": {"line": "B 1s", "reference": "ZrB₂, in space group 191"}, "method": {"name": "r²SCAN without spin–orbit coupling, with a core electron lifted to the Fermi level on one atom in a supercell of 70 atoms, and the valence electrons relaxed (ΔSCF). Our own script subtracts the reference crystal's result", "program": "VASP 6.6.1", "known_error": "In our tests on 43 lines of metals it missed the measured shifts by 0.3 eV on average, and Pd's and Pt's in intermetallics were about 0.6 too high."}, "notes": ["The sites of B are numbered as the structure lists them, and a value without a site is the mean over its atoms.", "A positive shift is a higher binding energy than the reference's. The initial-state part is from the level's depth in the ground state, and the screening part is positive where the hole is screened less well than in the reference. Satellites, vibrations and surfaces are left out.", "The level's depth is from the crystal's own cell, and the screening part from two runs of the supercell with the same settings, with the hole and without. There the hole's atom is a species of its own, and the others may have softer PAW files.", "The reference was calculated at its measured structure."], "structure": {"cell": {"a": 3.152, "b": 8.424, "c": 10.732}, "sites": [["Mo", "4c", 0, 0.0006, 0.25], ["Mo", "8f", 0, 0.2879, 0.107], ["Co", "4a", 0, 0, 0], ["B", "4c", 0, 0.7063, 0.25], ["B", "8f", 0, 0.4147, 0.6027]], "relaxed_in": "r²SCAN", "starting_structure": "a calculated one from the Materials Project"}, "values": {"binding_energy_from_the_fermi_level_eV": 188.03, "binding_energy_shift_eV": 0.13, "initial_state_part_eV": 0.33, "screening_part_eV": -0.19, "binding_energy_from_the_fermi_level_by_site_eV": {"B1": 188.14, "B2": 187.98}, "binding_energy_shift_by_site_eV": {"B1": 0.24, "B2": 0.08}, "initial_state_part_by_site_eV": {"B1": 0.39, "B2": 0.3}, "screening_part_by_site_eV": {"B1": -0.15, "B2": -0.22}, "counted_from": "the Fermi level", "reference_counted_from": "the Fermi level"}, "ground_state": {"method": "r²SCAN", "program": "our DFT code", "energy_above_hull_meV_per_atom": 0, "magnetic_order": "none"}, "run_times": {"this_property": ["VASP, r²SCAN ground state with its core levels, 2 runs: 29 s (3 atoms, 8,379 k-points) and 4.3 min (14 atoms, 648 k-points) on 16 vCPUs (AMD EPYC).", "VASP, r²SCAN ΔSCF core-level binding energy from a ground state and a core-hole run, 3 runs: from 12 min (81 atoms, 48 k-points) to 33 min (70 atoms, 45 k-points) on 16 vCPUs, summing to 63 min.", "Together these used 18 vCPU-hours.", "Its runs, timed or not, include those on its reference."]}}